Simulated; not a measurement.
{"formula": "ScPd8Sb2", "space_group": "Immm", "property": "orbital make-up of the electronic states", "method": {"name": "r²SCAN, with Löwdin's projections of the states", "program": "our DFT code", "known_error": "In our tests on 61 crystals, our DFT code and VASP agreed within 0.05 eV on a centre and 1 point on a share nine times in ten, but another choice of orbitals often changes a share by 10 to 60% of itself, and typically moves a centre by 0.1 eV, or by 0.3 for an early metal's d and 0.7 for a metal's p."}, "notes": ["Our DFT code projects the states on free atoms' orbitals, made orthogonal by Löwdin's method, and our own script averages over energy, so counts and shares are approximate.", "A shell's centre is the mean energy of the middle 80% of its filled states, over all its element's atoms, and its marks are the means around their 10% and 90% points. Its count includes its share of the bonds, so a formally empty shell has one too.", "Energies are from the Fermi level, and states are counted down to −12 eV, or −17 for Sc 3d, Sb 5s and Sb 5p. A shell may have gaps between its marks, so its centre is a mean and needn't be a level. Weight in a distant band can pull a mark far out, and the centre too.", "Densities of states are of both spins, and are converged to about 5%, except beside narrow peaks and in dips. Those at the Fermi level are averaged over about 0.1 eV, so beside a steep edge they take in its tail.", "The rest of the states lies in shells that aren't named, such as most elements' outer s, or in no orbital, as between the atoms. Most metals' empty p shells aren't projected on, so their neighbours' counts and shares take in part of that weight.", "The d shell of Sc is wide enough to take in part of the neighbours' states, so its weight in the filled states and at the Fermi level can be too high.", "These states are calculated without spin–orbit coupling, which would split Sb 5p."], "structure": {"cell": {"a": 4.036, "b": 7.436, "c": 12.338}, "sites": [["Sc", "2a", 0, 0, 0], ["Pd", "4h", 0, 0.2171, 0.5], ["Pd", "4j", 0.5, 0, 0.1488], ["Pd", "8l", 0, 0.2645, 0.1651], ["Sb", "4i", 0, 0, 0.3255]], "relaxed_in": "r²SCAN", "starting_structure": "a calculated one from the Alexandria database"}, "values": {"filled_shells": {"Sc 3d": {"electrons_per_atom": 1.7, "centre_eV": -2.82, "lower_mark_eV": -4.8, "upper_mark_eV": -0.6}, "Pd 4d": {"electrons_per_atom": 9.4, "centre_eV": -3.14, "lower_mark_eV": -5.0, "upper_mark_eV": -1.5}, "Sb 5s": {"electrons_per_atom": 1.5, "centre_eV": -10.38, "lower_mark_eV": -11.5, "upper_mark_eV": -3.0}, "Sb 5p": {"electrons_per_atom": 3.3, "centre_eV": -4.53, "lower_mark_eV": -6.3, "upper_mark_eV": -0.9}}, "states_at_the_fermi_level_per_eV_per_atom": 0.33, "mean_states_per_eV_per_atom_in_ranges_from_the_fermi_level": {"−1.5 to 0 eV": 0.59, "−0.3 to 0 eV": 0.32, "0 to 0.3 eV": 0.38, "0 to 1.5 eV": 0.37}, "shares_at_the_fermi_level_percent": {"Pd 4d": 42, "Sb 5p": 25, "Sc 3d": 10, "Sb 5s": 3, "the rest": 20}, "states_at_the_fermi_level_per_eV_per_atom_of_its_element": {"Sc 3d": 0.34, "Pd 4d": 0.19, "Sb 5s": 0.062, "Sb 5p": 0.45}}, "ground_state": {"method": "r²SCAN", "program": "our DFT code", "energy_above_hull_meV_per_atom": 30, "magnetic_order": "none"}, "notes_on_the_results": {"notes": ["Within 1.5 eV of the Fermi level the density of states, per eV and atom and averaged over about 0.1 eV, is highest (1.04) at −1.30 eV. Within 1.5 eV of the Fermi level it is lowest (0.28) at +1.35 eV."]}, "run_times": {"this_property": ["Our DFT code, r²SCAN single point with density of states (11 atoms, 9×9×9 k-mesh, 17×17×17 k-mesh for the density of states): 60 s on 16 vCPUs (AMD EPYC)."]}}